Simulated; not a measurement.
{"formula": "Cs2NaErBr6", "space_group": "Fm-3m", "property": "effective masses", "method": {"name": "r²SCAN+rVV10 without spin–orbit coupling or phonons, as the bare bands' conductivity masses, averaged over each edge's carriers at 300 K", "program": "Our DFT code and BoltzTraP2 26.3.1", "known_error": "We have no test with 4f electrons in the core, and in our tests against HSE06 with spin–orbit coupling, r²SCAN's mean masses were 8% off for the electrons of 12 semiconductors and 13% off for the holes of nine, which were mostly too light."}, "notes": ["The distance to the next band is the least at one k-point, among the states within 0.1 eV of the edge.", "Real 4f levels, which are left out, can lie within the gap, and then take the place of a band edge.", "Spin–orbit coupling splits a degenerate valence top, and in our tests on nine cubic crystals made the holes' density-of-states mass 1.8 times lighter.", "The remaining notes are on the crystal's structure and ground state.", "Er is calculated as trivalent, with its 4f electrons held in the core, so their moment and levels are left out. Its PAW file is pslibrary's, regenerated with an added f projector that was set by agreement with VASP.", "The gap in r²SCAN+rVV10 is usually too narrow, but the 4f levels that are left out, above all Pr's and Tb's, can really lie inside a wide gap, and make the real one narrower still."], "values": {"electron_mass_mₑ": 1.5, "electron_density_of_states_mass_mₑ": 3.5, "effective_density_of_conduction_states_at_300_K_per_cm3": 1.7e+20, "conduction_bottom_at": "Γ", "distance_to_the_next_conduction_band_eV": 0.0, "hole_mass_mₑ": 1.8, "hole_density_of_states_mass_mₑ": 6.9, "effective_density_of_valence_states_at_300_K_per_cm3": 4.5e+20, "valence_top_at": "Γ", "distance_to_the_next_valence_band_eV": 0.0}, "structure": {"cell": {"a": 11.16}, "sites": [["Cs", "8c", 0.25, 0.25, 0.25], ["Na", "4a", 0, 0, 0], ["Er", "4b", 0.5, 0.5, 0.5], ["Br", "24e", 0.2545, 0, 0]], "relaxed_in": "r²SCAN+rVV10", "starting_structure": "a calculated one from the Open Quantum Materials Database"}, "ground_state": {"method": "r²SCAN+rVV10", "program": "our DFT code", "energy_above_hull_meV_per_atom": 0, "magnetic_order_without_4f_moments": "none"}, "notes_on_the_results": {"notes": ["Three bands meet at the conduction bottom, to within 5 meV.", "Three bands meet at the valence top, to within 5 meV."]}, "run_times": {"this_property": ["Our DFT code, r²SCAN+rVV10 single point with band energies, 3 runs (10 atoms, 3×3×3 k-mesh): from 7 s (bands at 16 k-points) to 11 s (bands at 17 k-points) on 4 vCPUs (Intel Xeon), summing to 25 s.", "Our DFT code, r²SCAN+rVV10 single point with band energies, 4 runs (10 atoms, 3×3×3 k-mesh): from 8 s (bands at 157 k-points) to 24 s (bands at 320 k-points) on 16 vCPUs (Intel Xeon), summing to 63 s.", "BoltzTraP2, band interpolation and Boltzmann transport (10 atoms, 10 bands, 246 irreducible k-points): 18 s on 4 vCPUs (Intel Xeon).", "Together these used 20 vCPU-minutes."]}}